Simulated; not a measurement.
{"formula": "Ti2NbIr", "space_group": "P4_2/mmc", "property": "plasma frequency and Fermi velocity", "method": {"name": "r²SCAN", "program": "The DFT code and BoltzTraP2 26.3.1", "known_error": "In our tests on 28 metals, its plasma frequencies missed the measured ones by 13% in the median and were mostly too high, most of all in the magnets Fe and FeSn, at 1.7 and 2.6 times the measured."}, "notes": ["BoltzTraP2 interpolated the bands from 700 irreducible k-points. The sums over the Fermi surface are at 300 K, without spin–orbit coupling. The plasma frequency is Drude's, unscreened. All electrons are taken to have one mean free path λ, which isn't calculated. Correlations that make electrons heavier are left out.", "These are the figures of the magnetic order that is given, and can change much with that order."], "caution": "The crystal's structure or ground state is in some doubt; see the notes after the results.", "structure": {"cell": {"a": 5.071, "c": 5.02}, "sites": [["Ti", "4j", 0.2492, 0, 0], ["Nb", "2f", 0.5, 0.5, 0.25], ["Ir", "2c", 0, 0.5, 0]], "relaxed_in": "r²SCAN", "starting_structure": "a calculated one from the Open Quantum Materials Database"}, "values": {"plasma_frequency_eV": 4.01, "rms_fermi_velocity_1e5_m_per_s": 3.74, "resistivity_times_mean_free_path_1e-16_ohm_m2": 12.0, "lowest_plasma_frequency_eV": 3.61, "highest_plasma_frequency_eV": 4.2, "resistivity_times_mean_free_path_along_best_axis_1e-16_ohm_m2": 11.1, "resistivity_times_mean_free_path_along_worst_axis_1e-16_ohm_m2": 14.6}, "ground_state": {"method": "r²SCAN", "program": "dft", "energy_above_hull_meV_per_atom": 0, "magnetic_order": "antiferromagnetic", "kind_of_order_is_decided_in_this_method": false}, "notes_on_the_results": {"notes": ["The plasma frequency is 4.20 eV in the ab plane and 3.61 along c, with a root mean square of 4.01. On their own k-mesh, these sums have 0.71 states per eV and atom at the Fermi level.", "The resistivity times λ is 11.1 × 10⁻¹⁶ Ω m² in the ab plane and 14.6 along c, with a harmonic mean of 12.0.", "The remaining notes are on the crystal's structure and ground state.", "The magnetic order is undecided, since the lowest states are too close to rank with confidence. DFT often gives a metal weak moments that the real one lacks, so this one's may not be real."]}, "run_times": {"this_property": ["r²SCAN single point with band energies, 5 runs (8 atoms, 686 k-points, spin-polarised): from 15 s (bands at 112 k-points) to 37 s (bands at 320 k-points) on 16 vCPUs (AMD EPYC), summing to 2.1 min.", "BoltzTraP2, band interpolation and Boltzmann transport, 3 runs (8 atoms, 18 bands): from 7 s (112 irreducible k-points) to 11 s (700 irreducible k-points) on 4 vCPUs (AMD EPYC), summing to 26 s.", "Together these used 35 vCPU-minutes."]}}